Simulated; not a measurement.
{"formula": "SrCaMn2O6", "space_group": "I-42m", "property": "electronic permittivity and Born charges", "method": {"name": "HSE06 perturbation theory, with the ions held, on the structure from r²SCAN+U (U = 1.7 eV on Mn), in its magnetic order", "program": "dft", "known_error": "In our tests of HSE06 on 15 magnetic insulators, beside four in which it gave no value or didn't finish, the electronic permittivity was typically 6% from the measured one, and no crystal's mean error was much over 10%, except in two compounds of Eu, whose values were 20 and 51% too high."}, "notes": ["The indices and the reflectance, at normal incidence, hold well below the gap and above the vibrations, and the polarisability is by Clausius and Mossotti's relation. A single permittivity is a mean over directions, and the single index and the reflectance follow from the mean electronic permittivity. The principal indices are listed lowest first, and the birefringence is their spread.", "Tensors have x along a and y in the plane of a and b, and a Born tensor is that of the atom at its site's listed position, with a row for each direction of the field. An element's sites are numbered in the structure's order.", "The remaining notes are on the crystal's structure and ground state.", "In our tests on oxides, the gap in r²SCAN with a U missed measured ones by 0.5 eV on average, and was about as often too wide as too narrow.", "r²SCAN+U can choose the wrong magnetic order, or give one to a crystal that really has none."], "caution": "Some of these results are doubtful; see the notes after them.", "structure": {"cell": {"a": 5.289, "c": 7.616}, "sites": [["Sr", "2a", 0, 0, 0], ["Ca", "2b", 0, 0, 0.5], ["Mn", "4d", 0, 0.5, 0.25], ["O", "4c", 0, 0.5, 0], ["O", "8i", 0.2106, 0.2106, 0.2585]], "relaxed_in": "r²SCAN+U (U = 1.7 eV on Mn)", "starting_structure": "a calculated one from the Materials Project"}, "values": {"electronic_permittivity": 7.11, "refractive_index": 2.67, "principal_refractive_indices": [2.662, 2.668, 2.668], "birefringence": 0.006, "reflectance_below_the_gap": 0.207, "electronic_polarisability_Å3_per_formula_unit": 17.1, "electronic_permittivity_tensor": [[7.12, 0, 0], [0, 7.12, 0], [0, 0, 7.09]], "born_charges_e": [{"site": "Sr", "mean": 2.51, "tensor": [[2.47, 0, 0], [0, 2.47, 0], [0, 0, 2.59]]}, {"site": "Ca", "mean": 2.49, "tensor": [[2.45, 0, 0], [0, 2.45, 0], [0, 0, 2.58]]}, {"site": "Mn", "mean": 6.89, "tensor": [[6.85, -0.85, 0], [0.85, 6.85, 0], [0, 0, 6.97]]}, {"site": "O1", "mean": -3.15, "tensor": [[-1.57, 0, 0], [0, -1.62, 0], [0, 0, -6.25]]}, {"site": "O2", "mean": -3.12, "tensor": [[-3.86, 2.16, 0], [2.16, -3.86, 0], [-0.02, -0.02, -1.65]]}]}, "ground_state": {"method": "r²SCAN+U", "program": "dft", "energy_above_hull_meV_per_atom": 44, "magnetic_order": "antiferromagnetic"}, "notes_on_the_results": {"notes": ["Those differ slightly, which adds to the error of any difference between the runs, and can by itself fail a check.", "The field's first k-mesh was too coarse, so HSE06's response is from a finer one.", "Where the gap without exact exchange is narrow or closed, as it is here, HSE06's electronic permittivity can be far off.", "The structure's stability wasn't tested in HSE06. In r²SCAN+U a vibration at Γ is imaginary, at 68i cm⁻¹.", "The remaining notes are on the crystal's structure and ground state.", "In rougher runs, whose k-points may differ, another magnetic order lies only 1.9 meV per Mn above the one that is given, and has a gap in r²SCAN+U that is about 0.3 eV narrower."]}, "run_times": {"this_property": ["HSE06 single point (10 atoms, 75 k-points, spin-polarised): 14 s on 16 vCPUs (Intel Xeon).", "HSE06 DFPT permittivity and Born charges with their ground state (10 atoms, 75 k-points, spin-polarised): 23 min on 16 vCPUs (Intel Xeon).", "PBEsol+U single point, 2 runs (10 atoms, spin-polarised): 14 s (5×5×5 k-mesh) and 24 s (7×7×7 k-mesh) on 4 vCPUs (Intel Xeon).", "PBEsol+U single point with band energies (10 atoms, 7×7×7 k-mesh, bands at 150 k-points, spin-polarised): 36 s on 16 vCPUs (Intel Xeon).", "PBEsol+U single point with band energies (10 atoms, 7×7×7 k-mesh, bands at 14 k-points, spin-polarised): 18 s on 4 vCPUs (Intel Xeon).", "HSE06 DFPT permittivity and Born charges with their ground state (10 atoms, 7×7×7 k-mesh, further k-points of its own for the field's response, spin-polarised): 10 min on 32 vCPUs (Intel Xeon).", "Together these used 12 vCPU-hours."]}}